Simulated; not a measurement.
{"formula": "Zr2IrZn", "space_group": "Amm2", "property": "electric field gradients and quadrupole couplings", "method": {"name": "r²SCAN", "program": "dft", "known_error": "These runs use's own PAW data, which differ from the ground state's."}, "notes": ["The gradients are for atoms at rest. Vzz is the tensor's principal value of largest size. A coupling is the size of eQVzz/h, for the isotope's tabulated quadrupole moment Q (Stone, IAEA, INDC(NDS)-0833, 2021). A site's number counts its element's sites in the structure's order.", "Spin–orbit coupling is left out, which can move the gradients at and beside Ir. In our tests it moved some heavy elements' by next to nothing, and Bi's in Bi₂Se₃ by over half."], "caution": "Some of these results are doubtful; see the notes after them.", "structure": {"cell": {"a": 4.192, "b": 3.442, "c": 10.333}, "sites": [["Zr", "2a", 0, 0, 0], ["Zr", "2b", 0.5, 0, 0.288], ["Ir", "2a", 0, 0, 0.7338], ["Zn", "2b", 0.5, 0, 0.5666]], "relaxed_in": "r²SCAN", "starting_structure": "a calculated one from the Alexandria database"}, "values": {"sites": {"Zr1": {"Vzz_1e21_V_per_m2": 5.39, "asymmetry": 1.0, "isotope": "91Zr", "quadrupole_coupling_size_MHz": 23.0, "highest_NQR_line_MHz": 6.08}, "Zr2": {"Vzz_1e21_V_per_m2": 3.56, "asymmetry": 0.19, "isotope": "91Zr", "quadrupole_coupling_size_MHz": 15.1, "highest_NQR_line_MHz": 4.51}, "Ir": {"Vzz_1e21_V_per_m2": 24.1, "asymmetry": 0.48, "Vzz_axis": "along b", "isotope": "191Ir", "quadrupole_coupling_size_MHz": 476, "highest_NQR_line_MHz": 247}, "Zn": {"Vzz_1e21_V_per_m2": 4.74, "asymmetry": 0.48, "isotope": "67Zn", "quadrupole_coupling_size_MHz": 14.0, "highest_NQR_line_MHz": 4.03}}}, "ground_state": {"method": "r²SCAN", "program": "dft", "energy_above_hull_meV_per_atom": 63, "magnetic_order": "none"}, "notes_on_the_results": {"notes": ["By Löwdin's projections in the DFT code, Ir's d orbitals hold 8.05 electrons, and dxy + dx²−y² − (dxz + dyz)/2 − dz² is −0.07, with z along the axis of Vzz. These counts move charge from anions to cations, so they compare only between sites with like neighbours, and to about 0.03 electron. A positive imbalance makes Vzz more positive, but uneven p orbitals, which aren't counted, often outweigh it.", "The gradient at Ir is less sure than the known error says.", "At Zr1, Zr2 and Zn, a coarser mesh of k-points may change the gradient by up to a quarter, or by 0.04 × 10²¹ V/m² where it is small.", "Where the asymmetry is near 1, Vzz's sign and axis say little.", "The remaining notes are on the crystal's structure and ground state.", "The crystal lies 63 meV per atom above another structure of this formula, one from Alexandria in space group P2_1/m."]}, "run_times": {"this_property": ["r²SCAN single point with electric field gradients (4 atoms, 13,068 k-points): 69 s on 16 vCPUs (Intel Xeon).", "r²SCAN single point with electric field gradients on a coarser k-mesh as a check (4 atoms, 5,400 k-points): 48 s on 4 vCPUs (Intel Xeon).", "r²SCAN single point (4 atoms, 3,000 k-points): 1.7 min on 4 vCPUs (Intel Xeon).", "Together these used 28 vCPU-minutes."]}}